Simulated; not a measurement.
{"formula": "ZnInGaO4", "space_group": "Cmcm", "property": "point defect", "of": {"defect": "Ga on In's site"}, "method": {"name": "DD-RSH-CAM supercell at one k-point, with the atoms held where r²SCAN left them after a search in PBEsol, and corrected for its size", "program": "VASP 6.6.1, with our DFT code for the band gap and the permittivities, and pydefect 0.10.1 for the correction", "known_error": "This sort of defect wasn't checked systematically, but donors' levels deeper than 0.1 eV were 0.4 eV from measured ones on average, and anion vacancies' 0.2 eV."}, "notes": ["Charges from +2 to −2 were calculated, in a supercell of 84 atoms whose images lie 9.8 Å apart. There, at one mean-value k-point, away from Γ, VASP relaxed 15 defect structures with PBEsol, and then, with r²SCAN, the best at each charge that the defect held. A relaxation stops, often at its first step in the second functional, once it is predicted to gain under 4 meV more in the first or 8 meV in the second, and that gain is counted. One that runs out of steps may have up to 50 meV left. The size correction (after Kumagai and Oba) uses a static permittivity of 9 to 23 by axis.", "An electron that might trap itself beside it wasn't sought. Only the nearest neighbours are listed, so longer bonds may be left out.", "In our tests on nine oxides of Zn, Cd or main-group metals, DD-RSH-CAM's gap was always wider than the measured one, by 0.7 eV on average. So this gap may be too wide, and levels may lie nearer one edge or both than is given.", "The remaining notes are on the crystal's structure and ground state.", "The gap of an oxide of Zn, Cd, In or tetravalent Sn in r²SCAN is often half the real one."], "caution": "Some of these results are doubtful; see the notes after them.", "structure": {"cell": {"a": 5.797, "b": 8.96, "c": 6.419}, "sites": [["Zn", "4c", 0, 0.3383, 0.25], ["In", "4a", 0, 0, 0], ["Ga", "4c", 0, 0.6536, 0.25], ["O", "8f", 0, 0.2367, 0.5119], ["O", "8g", 0.2389, 0.5086, 0.25]], "relaxed_in": "r²SCAN", "starting_structure": "a calculated one from the Alexandria database"}, "values": {"host_band_gap_eV": 4.08, "stable_charges": null, "transition_levels": [{"charges": "+1/0", "above_valence_band_eV": null, "below_conduction_band_eV": null}]}, "ground_state": {"method": "r²SCAN", "program": "our DFT code", "energy_above_hull_meV_per_atom": 62, "magnetic_order": "none"}, "notes_on_the_results": {"notes": ["VASP then ran DD-RSH-CAM on three of the defect's structures and on the perfect cell, with the atoms held. Those are the states that were stable in r²SCAN or might become so, and the hybrid hasn't tested any other charge. The valence-band top is the perfect cell's highest level, moved by r²SCAN's step from its k-point to the true top, and the gap of 4.1 eV is DD-RSH-CAM's by our DFT code. DD-RSH-CAM's share of exact exchange falls from 100% at short range to 24% at long range, which is the inverse of the crystal's electronic permittivity, and is half way between at 0.3 Å.", "The study in r²SCAN has these doubts. A hole traps itself beside it by 0.59 eV, and in the perfect crystal by 0.54 eV, so the defect hardly binds it, and the energy and levels at a charge of +1 aren't counted. The hybrid ran only on its structures, so a level beside a charge of +1 isn't settled here either.", "As the Fermi level rises through the gap, the defect's charge seems to go from +1 to 0. (+1/0) isn't settled, and came out 1.32 eV above the valence-band top and 2.76 eV below the conduction-band bottom. No negative state was found to be stable in the gap.", "Counting from the valence-band top, the study from r²SCAN's energies, in HSE06's gap of 2.7 eV, has (+1/0) at 0.59 eV. That puts (+1/0) 2.15 eV below HSE06's conduction-band bottom. That study's energy at a charge of +1 isn't plain r²SCAN's, whose self-interaction tends to spread a carrier. The trapped hole's energy is taken from its orbital, as calculated in the same structure without that carrier. Not all of that study's levels are settled.", "At a charge of 0, it has 6 O at 1.98 to 2.07 Å, where In had 6 O at 2.12 to 2.21 Å. At a charge of +1, with one unpaired electron and 87% of the atoms' spin on two O, it has 6 O at 1.97 to 2.08 Å, where In had 6 O at 2.12 to 2.21 Å.", "At a charge of +2, DD-RSH-CAM leaves a force of 1.6 eV/Å, net of any in the perfect cell, on an atom of a localised state that misses being stable by 0.13 eV, so that state might gain up to some tenths of an eV by relaxing. With self-interaction taken out, the study in r²SCAN traps a hole 0.59 eV from the valence-band top, at a charge of +1. Methods can differ by half an eV or more on such a carrier, even on one structure.", "The remaining notes are on the crystal's structure and ground state.", "Another structure of this formula, one from the Materials Project in space group R3m, lies 40 meV per atom below the crystal."]}, "run_times": {"this_property": ["Our DFT code, r²SCAN DFPT permittivity and Born charges with their ground state (14 atoms, 96 k-points, further k-points of its own for the field's response): 48 s on 16 vCPUs (AMD EPYC).", "Our DFT code, RPA@r²SCAN dielectric matrix at one q-point with its ground state (14 atoms, 4 k-points, 696 empty bands, 150 eV screening cutoff): 20 s on 16 vCPUs (AMD EPYC).", "Our DFT code, DD-RSH-CAM single point (14 atoms, 64 k-points): 34 s on 16 vCPUs (AMD EPYC).", "Our DFT code, r²SCAN single point (14 atoms, 60 k-points): 9 s on 4 vCPUs (AMD EPYC).", "Our DFT code, HSE06 single point (14 atoms, 64 k-points): 37 s on 16 vCPUs (AMD EPYC).", "Our DFT code, r²SCAN single point with band energies (14 atoms, 180 k-points, bands at 4 k-points): 11 s on 4 vCPUs (AMD EPYC).", "Our DFT code, r²SCAN DFPT Γ-point phonons, permittivity and Born charges with their ground state (14 atoms, 96 k-points, further k-points of its own for the field's response): 45 s on 16 vCPUs (AMD EPYC).", "pydefect, finite-size charge corrections, 21 runs: 2 to 7 s each on 4 vCPUs (AMD EPYC), summing to 74 s.", "Its runs, timed or not, include those on the perfect crystal, and the semilocal search for the defect's structures."]}}